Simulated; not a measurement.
{"formula": "Ba4Nb2TeO12", "space_group": "R3m", "property": "point defect", "of": {"defect": "K on Ba's site", "site": ["Ba", "3a", 0, 0, 0.1478]}, "method": {"name": "HSE06 supercell at one k-point, with the atoms held where r²SCAN left them after a search in PBEsol, and corrected for its size", "program": "VASP 6.6.1, with our DFT code for the band gap and the permittivities, and pydefect 0.10.1 for the correction", "known_error": "Only two deep acceptors' levels were checked, which were 0.06 and 0.13 eV deeper than measured; it binds localised holes less deeply than our study in r²SCAN, by up to 2 eV in the widest gaps."}, "notes": ["Only the nearest neighbours are listed, so longer bonds may be left out.", "In such a compound of Nb, HSE06's gap may be too wide as well as too narrow, and the levels' depths err with it.", "The remaining notes are on the crystal's structure and ground state.", "In a wide-gap oxide of Ti, V, Nb, Ta, Mo or W, the gap in r²SCAN is typically 0 to 15% below the measured edge of absorption, by our tests."], "caution": "Some of these results are doubtful; see the notes after them.", "values": {"host_band_gap_eV": 4.43, "stable_charges": [0, -1], "further_charges_may_be_stable": true, "transition_levels": [{"charges": "0/-1", "above_valence_band_eV": null, "below_conduction_band_eV": null}]}, "structure": {"cell": {"a": 5.793, "c": 28.393}, "sites": [["Ba", "3a", 0, 0, 0], ["Ba", "3a", 0, 0, 0.1478], ["Ba", "3a", 0, 0, 0.4228], ["Ba", "3a", 0, 0, 0.576], ["Nb", "3a", 0, 0, 0.2854], ["Nb", "3a", 0, 0, 0.8642], ["Te", "3a", 0, 0, 0.7063], ["O", "9b", 0.161, 0.839, 0.7402], ["O", "9b", 0.1695, 0.8305, 0.5023], ["O", "9b", 0.1711, 0.8289, 0.9172], ["O", "9b", 0.1721, 0.8279, 0.3299]], "relaxed_in": "r²SCAN", "starting_structure": "a guess, made by putting other elements into another crystal's structure, and relaxing or resizing it with learned potentials"}, "ground_state": {"method": "r²SCAN", "program": "our DFT code", "energy_above_hull_meV_per_atom": 1, "magnetic_order": "none"}, "notes_on_the_results": {"notes": ["Charges from +1 to −1 were calculated, in a supercell of 57 atoms whose images lie 10.0 Å apart. There, at one mean-value k-point, away from Γ, VASP relaxed eleven defect structures with PBEsol, and then, with r²SCAN, the best at each charge that the defect held. A relaxation stops, often at its first step in the second functional, once it is predicted to gain under 4 meV more in the first or 8 meV in the second, and that gain is counted. One that runs out of steps may have up to 50 meV left. The size correction (after Kumagai and Oba) uses a static permittivity of 17 to 35 by axis. Of three sites it is on the one that is lowest at a charge of −1, by 0.02 and 0.22 eV in PBEsol. Its other charges were started only there, and on another site its levels may differ. Of the four sites that Ba has, only three were calculated.", "VASP then ran HSE06 on two of the defect's structures and on the perfect cell, with the atoms held. Those are the states that were stable in r²SCAN or might become so, and the hybrid hasn't tested any other charge. The valence-band top is the perfect cell's highest level, moved by r²SCAN's step from its k-point to the true top, and the gap of 4.4 eV is HSE06's by our DFT code. These values leave out spin–orbit coupling, which narrows the ground state's gap by 0.02 eV.", "As the Fermi level rises through the gap, the defect's charge goes from 0 to −1. (0/−1) isn't settled: at a charge of 0, the study in r²SCAN, with self-interaction taken out, traps its hole, and the hybrid binds it less than that study does, and by under 0.6 eV if at all, on a structure from that study. It isn't known whether the defect can turn positive.", "Counting from the valence-band top, the study from r²SCAN's energies, in the same gap, has (0/−1) at 0.91 eV. That study's energy at a charge of 0 isn't plain r²SCAN's, whose self-interaction tends to spread a carrier. The trapped hole's energy is taken from its orbital, as calculated in the same structure without that carrier.", "At a charge of −1, it has 12 O at 2.79 to 3.30 Å, where Ba had 12 O at 2.73 to 3.34 Å.", "With self-interaction taken out, the study in r²SCAN traps a hole 0.91 eV from the valence-band top, at a charge of 0. Methods can differ by half an eV or more on such a carrier, even on one structure.", "These further numbers aren't settled. A state at a charge of 0 isn't counted, since a carrier is bound less than in r²SCAN with its self-interaction taken out. If it is counted, then by HSE06's own states, at 0 and −1, (0/−1) lies 0.57 eV above the valence-band top.", "No starting structure put a second hole into the first one's distortion, so a state with two may lie lower than any here, which would deepen its level or add one."]}, "run_times": {"this_property": ["Our DFT code, r²SCAN single point (19 atoms, 32 k-points): 12 s on 4 vCPUs (AMD EPYC).", "Our DFT code, HSE06 single point with band energies (19 atoms, 25 k-points, bands at 3 k-points): 44 s on 16 vCPUs (AMD EPYC).", "Our DFT code, r²SCAN single point with band energies (19 atoms, 64 k-points, bands at 4 k-points): 14 s on 4 vCPUs (AMD EPYC).", "Our DFT code, r²SCAN DFPT Γ-point phonons, permittivity and Born charges with their ground state (19 atoms, 32 k-points, further k-points of its own for the field's response): 43 s on 16 vCPUs (AMD EPYC).", "pydefect, finite-size charge corrections, 17 runs: 2 to 4 s each on 4 vCPUs, summing to 38 s.", "Its runs, timed or not, include those on the perfect crystal, and the semilocal search for the defect's structures."]}}